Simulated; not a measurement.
{"formula": "AgCrTiS4", "space_group": "P2", "property": "band gap and magnetic moments under pressure", "method": {"name": "r²SCAN, from cells of slightly less and more volume with the shape and atoms relaxed, at 0 K", "program": "dft", "known_error": "In our tests of r²SCAN on nine mostly stiff crystals without moments, the gap's dE/d ln V was on average 1.0 eV from the measured one and its dE/dP 7 meV per GPa, though a soft crystal's error per GPa can be many times that, and those tests say nothing of a magnet's slopes."}, "notes": ["The remaining notes are on the crystal's structure and ground state.", "r²SCAN can choose the wrong magnetic order, or give one to a crystal that really has none."], "caution": "Some of these results are doubtful; see the notes after them.", "values": {"gap_slope_with_pressure_meV_per_GPa": null, "gap_slope_with_log_volume_eV": null, "least_direct_gap_slope_with_log_volume_eV": null, "log_moment_slope_with_log_volume": 0.22, "hydrostatic_bulk_modulus_GPa": 54.1}, "structure": {"cell": {"a": 5.994, "b": 6.936, "c": 6.457, "beta": 93.1}, "sites": [["Ag", "1a", 0, 0, 0], ["Ag", "1a", 0, 0.4867, 0], ["Cr", "1b", 0, 0.4827, 0.5], ["Cr", "1d", 0.5, 0.2267, 0.5], ["Ti", "1b", 0, 0.9888, 0.5], ["Ti", "1d", 0.5, 0.7178, 0.5], ["S", "2e", 0.1786, 0.7289, 0.7163], ["S", "2e", 0.1825, 0.2332, 0.7127], ["S", "2e", 0.321, 0.4753, 0.2893], ["S", "2e", 0.3246, 0.9783, 0.2885]], "relaxed_in": "r²SCAN", "starting_structure": "a calculated one from the Alexandria database"}, "ground_state": {"method": "r²SCAN", "program": "dft", "energy_above_hull_meV_per_atom": 17, "band_gap_eV": 0.62, "magnetic_order": "antiferromagnetic"}, "notes_on_the_results": {"notes": ["With 2% less and more volume (steps of 0.02 in ln V), and the shape and atoms relaxed, in the same magnetic order, the pressure changes by +1.20 and −0.96 GPa, which is a bulk modulus of 54.1 GPa. Each 1% of volume changes a by 0.21%, b by 0.22% and c by 0.61%, and the angles too.", "The r²SCAN gap changes by −51 meV when squeezed and by +70 meV when stretched. Those make no single slope. The squeezed side alone gives a dE/d ln V of 2.55 eV and the stretched side 3.49, and neither counts as a result.", "The least direct gap changes by −51 meV when squeezed and by +70 meV when stretched. Those make no single slope. The squeezed side alone gives a dE/d ln V of 2.55 eV and the stretched side 3.49, and neither counts as a result.", "The integral of the spin density's size, which is 0.49 μB per atom, changes by −0.45% when squeezed and by +0.43% when stretched, so d ln m/d ln V is 0.22.", "The remaining notes are on the crystal's structure and ground state.", "Another structure of this formula, one from the Materials Project in space group I2_12_12_1, lies 13 meV per atom below the crystal.", "Without a U, the gap in r²SCAN of a compound with moments on an open d shell can be several times too narrow."]}, "run_times": {"this_property": ["r²SCAN relaxation in a fixed cell, 7 runs (28 atoms, 72 k-points, spin-polarised): from 3.1 min (5 steps) to 6.8 min (6 steps) on 16 vCPUs (Intel Xeon), summing to 32 min.", "r²SCAN single point with band energies, 3 runs (28 atoms, 72 k-points, spin-polarised): from 1.8 min (bands at 41 k-points) to 2.1 min (bands at 43 k-points) on 16 vCPUs (Intel Xeon), summing to 5.8 min.", "Together these used 10 vCPU-hours."]}}